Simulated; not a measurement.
{"formula": "FeZnSb2", "space_group": "P-3m1", "property": "relaxed structure and formation energy", "method": {"name": "r²SCAN", "program": "dft", "known_error": "On magnetic metals in our tests, it missed measured formation enthalpies by 0.08 eV per atom and volumes by 2% on average. Its competing phases and elements may have used any of our builds. Put on one zero, their energies agreed within 0.13 meV per atom in nine of ten, but about one magnetic run in fifty ended in another state."}, "notes": ["A learned potential took the relaxation's first steps, and DFT finished it. No distortion of lower symmetry was looked for, except any that an order of spins or orbitals brings, so the crystal may be unstable against one.", "The values with spin–orbit coupling rest on a further run, with no atom moved and the spins started along c. All the others leave it out.", "The hull is built from a list of measured and predicted phases of these elements, in the same method. Most of those were relaxed by a learned potential and then loosely by DFT, which in a few left the potential's cell as it was.", "In our tests the cohesive energies of 22 transition metals missed by 0.4 eV per atom on average, and a compound carries its elements' errors in proportion.", "The states at the Fermi level are averaged over about 0.1 eV.", "Our list of phases has no other structure of this formula, so none was compared.", "The relaxed crystal is itself among the listed phases, one from the Materials Project.", "r²SCAN puts the magnetic metals Cr, Fe and Co too low in energy beside many of their compounds, so one that has been made can seem unstable, most of all where that element is among its competing phases. In our tests, the formation energies of CoSb, Co₂P, Zr₂Co, HfCo₂, FeGe, FeSi and Cr₃Si lay about 0.1 to 0.2 eV per atom above measured ones, but those of Pt's alloys with Cr or Fe (CrPt₃, FePt, FePt₃ and Fe₃Pt) lay about as far below.", "A non-collinear magnetic order, of which none was calculated, may be lower.", "r²SCAN can give a metal moments that are too large, or that the real one lacks, and can choose the wrong order."], "caution": "Some of these results are doubtful; see the notes after them.", "structure": {"cell": {"a": 4.291, "c": 5.183}, "sites": [["Fe", "1a", 0, 0, 0], ["Zn", "1b", 0, 0, 0.5], ["Sb", "2d", "1/3", "2/3", 0.2156]], "relaxed_in": "r²SCAN", "before_relaxation": {"source": "a calculated one from the Materials Project", "space_group": "P-3m1", "cell": {"a": 4.228, "c": 5.176}, "sites": [["Fe", "1a", 0, 0, 0], ["Zn", "1b", 0, 0, 0.5], ["Sb", "2d", "1/3", "2/3", 0.2003]]}}, "values": {"formation_energy_eV_per_atom": 0.077, "energy_above_hull_meV_per_atom": 150, "cohesive_energy_eV_per_atom": 2.73, "band_gap_eV": 0.0, "states_at_fermi_level_per_eV_per_atom": 0.56, "unenhanced_sommerfeld_coefficient_mJ_per_K2_per_mol_of_atoms": 1.31, "density_g_per_cm3": 7.33, "volume_Å3_per_atom": 20.66, "magnetic_order": "antiferromagnetic", "kind_of_order_is_decided_in_this_method": true, "net_moment_μB_per_formula_unit": 0.0, "formation_energy_with_spin_orbit_eV_per_atom": 0.079, "band_gap_with_spin_orbit_eV": 0.0, "states_at_fermi_level_with_spin_orbit_per_eV_per_atom": 0.56, "dimensions_of_bonding": 3, "is_polar": false, "nearest_neighbours_Å": {"Fe–Zn": 2.59, "Fe–Sb": 2.72}, "neighbours": {"Fe": "2 Zn at 2.59 Å and 6 Sb at 2.72 Å", "Zn": "2 Fe at 2.59 Å (180° apart) and 6 Sb at 2.88 Å", "Sb": "3 Fe at 2.72 Å and 3 Zn at 2.88 Å"}, "shortest_distances_of_other_pairs_Å": {"Sb–Sb": 3.34}, "lowest_mixture_of_other_formulas": [{"formula": "ZnSb2", "space_group": "P2_1/c", "share_of_atoms": 0.75, "formation_energy_eV_per_atom": -0.097, "structure_is_by_analogy": true}, {"formula": "Fe", "share_of_atoms": 0.25}], "energy_above_that_mixture_meV_per_atom": 150}, "notes_on_the_results": {"notes": ["The formation energy is relative to ferromagnetic bcc Fe, hcp Zn and rhombohedral Sb.", "In its magnetic order, a distortion strains the crystal by up to 0.8%, which is averaged out in the structure that is given."]}, "run_times": {"relaxation_and_ground_state": ["The learned potential PET-OMat, first guess at the structure, which DFT may not use (4 atoms): 10 s on 4 vCPUs (Intel Xeon).", "r²SCAN single point, 7 runs: from 5 s (4 atoms, 486 k-points, light settings) to 15 s (4 atoms, 1,152 k-points, spin-polarised, light settings) on 4 vCPUs (AMD EPYC), summing to 70 s.", "r²SCAN single point, 7 runs (spin-polarised): from 12 s (8 atoms, 432 k-points, light settings) to 1.7 min (16 atoms, 1,024 k-points) on 16 vCPUs (AMD EPYC), summing to 3.9 min.", "r²SCAN relaxation (4 atoms, 486 k-points, spin-polarised, 8 steps): 25 s on 4 vCPUs (AMD EPYC).", "r²SCAN relaxation, 4 runs (spin-polarised): from 11 s (8 atoms, 240 k-points, 5 steps) to 2.3 min (16 atoms, 1,024 k-points, 5 steps) on 16 vCPUs (AMD EPYC), summing to 4.0 min.", "r²SCAN single point with band energies (8 atoms, 2,048 k-points, bands at 362 k-points, spin-polarised): 65 s on 16 vCPUs (AMD EPYC).", "r²SCAN single point with density of states (8 atoms, 135 k-points, 1,080-point k-mesh for the density of states, spin-polarised): 22 s on 16 vCPUs (AMD EPYC).", "r²SCAN+SOC single point with density of states (8 atoms, 135 k-points, 1,080-point k-mesh for the density of states): 75 s on 16 vCPUs (AMD EPYC).", "Together these used 2.9 vCPU-hours."]}}